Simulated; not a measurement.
{"series": "The resistance that guests add to the Σ11 (332)[1-10] symmetric tilt boundary of Mo (bcc)", "what_changes": "the guest", "about": "These values are gathered from the members' own records, and the series may have further members that aren't given here. A pair of members is compared in the methods that have both. The methods disagree on it if two put it in opposite orders, each by more than any stated margin, and it's otherwise too close to tell if one is within that margin. Signs are counted likewise. A percentage is null where the mean size is within the margin. Agreement between methods doesn't show that they're right.", "quantities": [{"quantity": "the added specific resistance at 1.07 guests per nm², in fΩ m²", "methods_and_checks": [{"for": ["Ag", "Al", "B", "C", "Cl", "Cu", "F", "H", "Mg", "N", "Ni", "O", "P", "Ru", "S", "Sc", "Si", "Sn", "Ta", "Ti", "W", "Zn"], "about": "Landauer transmission from plane-wave DFT, in r²SCAN, PBEsol and LAK (the meta-GGA of Lebeda, Aschebrock and Kümmel), across one flat, ordered boundary that r²SCAN relaxed from potentials' proposals. The resistance leaves out the perfect crystals' ballistic one. We found no usable measurement of what a known amount of an impurity adds to a boundary's resistance. On elemental metals' clean boundaries this method missed its lab check, as in earlier studies, since real polycrystals resisted up to several times as much. The guests are an ordered array, relaxed from the lowest site that a dilute search found."}, {"for": ["Mn"], "about": "The resistance leaves out the perfect crystals' ballistic one. We found no usable measurement of what a known amount of an impurity adds to a boundary's resistance. On elemental metals' clean boundaries this method missed its lab check, as in earlier studies, since real polycrystals resisted up to several times as much. The guests are an ordered array, relaxed from the lowest site that a dilute search found."}], "members": [{"member": "Ag", "note": "The clean boundary has 0.914 fΩ m² in r²SCAN. In r²SCAN and PBEsol and LAK this cell or the clean one lacks the second, refined self-consistent run, so their difference is less sure. In the transmission's longer slab r²SCAN leaves a force of 0.13 eV/Å on a relaxed atom.", "r²SCAN": -0.055, "PBEsol": -0.057, "LAK": -0.058}, {"member": "Al", "note": "The clean boundary has 0.914 fΩ m² in r²SCAN. In r²SCAN and PBEsol and LAK this cell or the clean one lacks the second, refined self-consistent run, so their difference is less sure. In the transmission's longer slab r²SCAN leaves a force of 0.13 eV/Å on a relaxed atom.", "r²SCAN": -0.038, "PBEsol": -0.034, "LAK": -0.048}, {"member": "B", "note": "The clean boundary has 0.914 fΩ m² in r²SCAN. In r²SCAN and PBEsol and LAK this cell or the clean one lacks the second, refined self-consistent run, so their difference is less sure. In the transmission's longer slab r²SCAN leaves a force of 0.13 eV/Å on a relaxed atom.", "r²SCAN": -0.021, "PBEsol": -0.032, "LAK": -0.01}, {"member": "C", "note": "The clean boundary has 0.914 fΩ m² in r²SCAN. In r²SCAN and PBEsol and LAK this cell or the clean one lacks the second, refined self-consistent run, so their difference is less sure. In the transmission's longer slab r²SCAN leaves a force of 0.12 eV/Å on a relaxed atom.", "r²SCAN": 0.017, "PBEsol": 0.01, "LAK": 0.024}, {"member": "Cl", "note": "The clean boundary has 0.914 fΩ m² in r²SCAN. In r²SCAN and PBEsol and LAK this cell or the clean one lacks the second, refined self-consistent run, so their difference is less sure. In the transmission's longer slab r²SCAN leaves a force of 0.13 eV/Å on a relaxed atom.", "r²SCAN": -0.001, "PBEsol": -0.009, "LAK": 0.002}, {"member": "Cu", "note": "The clean boundary has 0.914 fΩ m² in r²SCAN. In r²SCAN and PBEsol and LAK this cell or the clean one lacks the second, refined self-consistent run, so their difference is less sure. In the transmission's longer slab r²SCAN leaves a force of 0.13 eV/Å on a relaxed atom.", "r²SCAN": -0.084, "PBEsol": -0.085, "LAK": -0.09}, {"member": "F", "note": "The clean boundary has 0.914 fΩ m² in r²SCAN. In r²SCAN and PBEsol and LAK this cell or the clean one lacks the second, refined self-consistent run, so their difference is less sure. In the transmission's longer slab r²SCAN leaves a force of 0.13 eV/Å on a relaxed atom.", "r²SCAN": 0.017, "PBEsol": 0.009, "LAK": 0.024}, {"member": "H", "note": "The clean boundary has 0.914 fΩ m² in r²SCAN. In r²SCAN and PBEsol and LAK this cell or the clean one lacks the second, refined self-consistent run, so their difference is less sure. In the transmission's longer slab r²SCAN leaves a force of 0.13 eV/Å on a relaxed atom.", "r²SCAN": -0.002, "PBEsol": -0.001, "LAK": -0.003}, {"member": "Mg", "note": "The clean boundary has 0.914 fΩ m² in r²SCAN. In r²SCAN and PBEsol and LAK this cell or the clean one lacks the second, refined self-consistent run, so their difference is less sure. In the transmission's longer slab r²SCAN leaves a force of 0.13 eV/Å on a relaxed atom.", "r²SCAN": 0.0, "PBEsol": -0.017, "LAK": 0.019}, {"member": "Mn", "r²SCAN": -0.046, "PBEsol": -0.028, "LDA": -0.027}, {"member": "N", "note": "The clean boundary has 0.914 fΩ m² in r²SCAN. In r²SCAN and PBEsol and LAK this cell or the clean one lacks the second, refined self-consistent run, so their difference is less sure. In the transmission's longer slab r²SCAN leaves a force of 0.13 eV/Å on a relaxed atom.", "r²SCAN": 0.019, "PBEsol": 0.014, "LAK": 0.023}, {"member": "Ni", "note": "The clean boundary has 0.914 fΩ m² in r²SCAN. In r²SCAN and PBEsol and LAK this cell or the clean one lacks the second, refined self-consistent run, so their difference is less sure. In the transmission's longer slab r²SCAN leaves a force of 0.13 eV/Å on a relaxed atom.", "r²SCAN": -0.077, "PBEsol": -0.081, "LAK": -0.076}, {"member": "O", "note": "The clean boundary has 0.914 fΩ m² in r²SCAN. In r²SCAN and PBEsol and LAK this cell or the clean one lacks the second, refined self-consistent run, so their difference is less sure. In the transmission's longer slab r²SCAN leaves a force of 0.13 eV/Å on a relaxed atom.", "r²SCAN": 0.015, "PBEsol": 0.008, "LAK": 0.024}, {"member": "P", "note": "The clean boundary has 0.914 fΩ m² in r²SCAN. In r²SCAN and PBEsol and LAK this cell or the clean one lacks the second, refined self-consistent run, so their difference is less sure. In the transmission's longer slab r²SCAN leaves a force of 0.14 eV/Å on a relaxed atom.", "r²SCAN": 0.02, "PBEsol": 0.011, "LAK": 0.03}, {"member": "Ru", "note": "The clean boundary has 0.914 fΩ m² in r²SCAN. In r²SCAN and PBEsol and LAK this cell or the clean one lacks the second, refined self-consistent run, so their difference is less sure. In the transmission's longer slab r²SCAN leaves a force of 0.13 eV/Å on a relaxed atom.", "r²SCAN": -0.039, "PBEsol": -0.04, "LAK": -0.038}, {"member": "S", "note": "The clean boundary has 0.914 fΩ m² in r²SCAN. In r²SCAN and PBEsol and LAK this cell or the clean one lacks the second, refined self-consistent run, so their difference is less sure. In the transmission's longer slab r²SCAN leaves a force of 0.14 eV/Å on a relaxed atom.", "r²SCAN": -0.002, "PBEsol": -0.011, "LAK": 0.005}, {"member": "Sc", "note": "The clean boundary has 0.914 fΩ m² in r²SCAN. In r²SCAN and PBEsol and LAK this cell or the clean one lacks the second, refined self-consistent run, so their difference is less sure. In the transmission's longer slab r²SCAN leaves a force of 0.12 eV/Å on a relaxed atom.", "r²SCAN": -0.017, "PBEsol": -0.023, "LAK": -0.006}, {"member": "Si", "note": "The clean boundary has 0.914 fΩ m² in r²SCAN. In r²SCAN and PBEsol and LAK this cell or the clean one lacks the second, refined self-consistent run, so their difference is less sure. In the transmission's longer slab r²SCAN leaves a force of 0.13 eV/Å on a relaxed atom.", "r²SCAN": -0.071, "PBEsol": -0.072, "LAK": -0.072}, {"member": "Sn", "note": "The clean boundary has 0.914 fΩ m² in r²SCAN. In r²SCAN and PBEsol and LAK this cell or the clean one lacks the second, refined self-consistent run, so their difference is less sure. In the transmission's longer slab r²SCAN leaves a force of 0.12 eV/Å on a relaxed atom.", "r²SCAN": 0.001, "PBEsol": -0.004, "LAK": 0.006}, {"member": "Ta", "note": "The clean boundary has 0.914 fΩ m² in r²SCAN. In r²SCAN and PBEsol and LAK this cell or the clean one lacks the second, refined self-consistent run, so their difference is less sure. In the transmission's longer slab r²SCAN leaves a force of 0.12 eV/Å on a relaxed atom.", "r²SCAN": -0.029, "PBEsol": -0.028, "LAK": -0.026}, {"member": "Ti", "note": "The clean boundary has 0.914 fΩ m² in r²SCAN. In r²SCAN the guest hardly binds to this boundary, if at all, so it wouldn't gather there. Its site lies 0.7 Å from the plane. In r²SCAN and PBEsol and LAK this cell or the clean one lacks the second, refined self-consistent run, so their difference is less sure. In the transmission's longer slab r²SCAN leaves a force of 0.12 eV/Å on a relaxed atom.", "r²SCAN": -0.023, "PBEsol": -0.022, "LAK": -0.019}, {"member": "W", "note": "The clean boundary has 0.914 fΩ m² in r²SCAN. In r²SCAN the guest hardly binds to this boundary, if at all, so it wouldn't gather there. Its site lies 3.8 Å from the plane, inside a grain. In r²SCAN and PBEsol and LAK this cell or the clean one lacks the second, refined self-consistent run, so their difference is less sure. In the transmission's longer slab r²SCAN leaves a force of 0.12 eV/Å on a relaxed atom.", "r²SCAN": 0.007, "PBEsol": 0.007, "LAK": 0.008}, {"member": "Zn", "note": "The clean boundary has 0.914 fΩ m² in r²SCAN. In r²SCAN and PBEsol and LAK this cell or the clean one lacks the second, refined self-consistent run, so their difference is less sure. In the transmission's longer slab r²SCAN leaves a force of 0.13 eV/Å on a relaxed atom.", "r²SCAN": -0.083, "PBEsol": -0.08, "LAK": -0.09}], "agreement": {"margin": 0.027, "PBEsol against r²SCAN": {"on_each_member's_sign": {"agree": 9, "disagree": 0, "too_close_to_tell": 14}, "on_each_pair's_order": {"agree": 132, "disagree": 0, "too_close_to_tell": 121}, "mean_difference": -0.00317, "mean_absolute_difference_as_percent_of_the_mean_size": 18.9, "mean_absolute_difference_in_changes_between_members_as_percent_of_their_mean_size": 18.4}, "LAK against r²SCAN": {"on_each_member's_sign": {"agree": 7, "disagree": 0, "too_close_to_tell": 15}, "on_each_pair's_order": {"agree": 129, "disagree": 0, "too_close_to_tell": 102}, "mean_difference": 0.00341, "mean_absolute_difference_as_percent_of_the_mean_size": 20.5, "mean_absolute_difference_in_changes_between_members_as_percent_of_their_mean_size": 19.3}}}, {"quantity": "the added specific resistance at 4.3 guests per nm², in fΩ m²", "methods_and_checks": [{"for": ["Ag", "Al", "B", "C", "Cl", "Cu", "F", "H", "Mg", "N", "Ni", "O", "P", "Ru", "S", "Sc", "Si", "Sn", "Ta", "Ti", "W", "Zn"], "about": "Landauer transmission from plane-wave DFT, in r²SCAN, PBEsol and LAK (the meta-GGA of Lebeda, Aschebrock and Kümmel), across one flat, ordered boundary that r²SCAN relaxed from potentials' proposals. The resistance leaves out the perfect crystals' ballistic one. We found no usable measurement of what a known amount of an impurity adds to a boundary's resistance. On elemental metals' clean boundaries this method missed its lab check, as in earlier studies, since real polycrystals resisted up to several times as much. The guests are an ordered array, relaxed from the lowest site that a dilute search found."}, {"for": ["Mn"], "about": "The resistance leaves out the perfect crystals' ballistic one. We found no usable measurement of what a known amount of an impurity adds to a boundary's resistance. On elemental metals' clean boundaries this method missed its lab check, as in earlier studies, since real polycrystals resisted up to several times as much. The guests are an ordered array, relaxed from the lowest site that a dilute search found."}], "members": [{"member": "Ag", "note": "The clean boundary has 0.914 fΩ m² in r²SCAN. In r²SCAN and PBEsol and LAK this cell or the clean one lacks the second, refined self-consistent run, so their difference is less sure. In the transmission's longer slab r²SCAN leaves a force of 0.13 eV/Å on a relaxed atom.", "r²SCAN": 0.283, "PBEsol": 0.255, "LAK": 0.32}, {"member": "Al", "note": "The clean boundary has 0.914 fΩ m² in r²SCAN. In r²SCAN and PBEsol and LAK this cell or the clean one lacks the second, refined self-consistent run, so their difference is less sure. In the transmission's longer slab r²SCAN leaves a force of 0.15 eV/Å on a relaxed atom.", "r²SCAN": -0.037, "PBEsol": -0.044, "LAK": -0.032}, {"member": "B", "note": "The clean boundary has 0.914 fΩ m² in r²SCAN. In r²SCAN and PBEsol and LAK this cell or the clean one lacks the second, refined self-consistent run, so their difference is less sure. In the transmission's longer slab r²SCAN leaves a force of 0.14 eV/Å on a relaxed atom.", "r²SCAN": 0.155, "PBEsol": 0.135, "LAK": 0.179}, {"member": "C", "note": "The clean boundary has 0.914 fΩ m² in r²SCAN. In r²SCAN and PBEsol and LAK this cell or the clean one lacks the second, refined self-consistent run, so their difference is less sure. In the transmission's longer slab r²SCAN leaves a force of 0.13 eV/Å on a relaxed atom.", "r²SCAN": 0.129, "PBEsol": 0.11, "LAK": 0.148}, {"member": "Cl", "note": "The clean boundary has 0.914 fΩ m² in r²SCAN. In r²SCAN and PBEsol and LAK this cell or the clean one lacks the second, refined self-consistent run, so their difference is less sure. In the transmission's longer slab r²SCAN leaves a force of 0.12 eV/Å on a relaxed atom.", "r²SCAN": 0.101, "PBEsol": 0.07, "LAK": 0.124}, {"member": "Cu", "note": "The clean boundary has 0.914 fΩ m² in r²SCAN. In r²SCAN and PBEsol and LAK this cell or the clean one lacks the second, refined self-consistent run, so their difference is less sure. In the transmission's longer slab r²SCAN leaves a force of 0.14 eV/Å on a relaxed atom.", "r²SCAN": -0.048, "PBEsol": -0.052, "LAK": -0.05}, {"member": "F", "note": "The clean boundary has 0.914 fΩ m² in r²SCAN. In r²SCAN and PBEsol and LAK this cell or the clean one lacks the second, refined self-consistent run, so their difference is less sure. In the transmission's longer slab r²SCAN leaves a force of 0.12 eV/Å on a relaxed atom.", "r²SCAN": 0.146, "PBEsol": 0.126, "LAK": 0.159}, {"member": "H", "note": "The clean boundary has 0.914 fΩ m² in r²SCAN. In r²SCAN and PBEsol and LAK this cell or the clean one lacks the second, refined self-consistent run, so their difference is less sure. In the transmission's longer slab r²SCAN leaves a force of 0.13 eV/Å on a relaxed atom.", "r²SCAN": -0.01, "PBEsol": -0.009, "LAK": -0.01}, {"member": "Mg", "note": "The clean boundary has 0.914 fΩ m² in r²SCAN. From its start at the searched site the grains slid by 0.7 Å, and neighbours' distances changed by up to 0.5 Å. So the boundary has changed its form, and the added resistance includes that. In r²SCAN and PBEsol and LAK this cell or the clean one lacks the second, refined self-consistent run, so their difference is less sure. In the transmission's longer slab r²SCAN leaves a force of 0.14 eV/Å on a relaxed atom.", "r²SCAN": -0.02, "PBEsol": -0.029, "LAK": -0.014}, {"member": "Mn", "r²SCAN": -0.071, "PBEsol": -0.081, "LDA": -0.085}, {"member": "N", "note": "The clean boundary has 0.914 fΩ m² in r²SCAN. In r²SCAN and PBEsol and LAK this cell or the clean one lacks the second, refined self-consistent run, so their difference is less sure. In the transmission's longer slab r²SCAN leaves a force of 0.13 eV/Å on a relaxed atom.", "r²SCAN": 0.143, "PBEsol": 0.114, "LAK": 0.172}, {"member": "Ni", "note": "The clean boundary has 0.914 fΩ m² in r²SCAN. In r²SCAN and PBEsol and LAK this cell or the clean one lacks the second, refined self-consistent run, so their difference is less sure. In the transmission's longer slab r²SCAN leaves a force of 0.14 eV/Å on a relaxed atom.", "r²SCAN": -0.01, "PBEsol": -0.02, "LAK": -0.004}, {"member": "O", "note": "The clean boundary has 0.914 fΩ m² in r²SCAN. In r²SCAN and PBEsol and LAK this cell or the clean one lacks the second, refined self-consistent run, so their difference is less sure. In the transmission's longer slab r²SCAN leaves a force of 0.15 eV/Å on a relaxed atom.", "r²SCAN": 0.401, "PBEsol": 0.359, "LAK": 0.457}, {"member": "P", "note": "The clean boundary has 0.914 fΩ m² in r²SCAN. From its start at the searched site the grains slid by 0.1 Å, and neighbours' distances changed by up to 0.8 Å. So the boundary has changed its form, and the added resistance includes that. In r²SCAN and PBEsol and LAK this cell or the clean one lacks the second, refined self-consistent run, so their difference is less sure. In the transmission's longer slab r²SCAN leaves a force of 0.14 eV/Å on a relaxed atom.", "r²SCAN": 0.335, "PBEsol": 0.297, "LAK": 0.376}, {"member": "Ru", "note": "The clean boundary has 0.914 fΩ m² in r²SCAN. The methods differ by more than twofold on what the guest adds, so its size is unsettled. In r²SCAN and PBEsol and LAK this cell or the clean one lacks the second, refined self-consistent run, so their difference is less sure. In the transmission's longer slab r²SCAN leaves a force of 0.12 eV/Å on a relaxed atom.", "r²SCAN": -0.065, "PBEsol": -0.089, "LAK": -0.036}, {"member": "S", "note": "The clean boundary has 0.914 fΩ m² in r²SCAN. In r²SCAN and PBEsol and LAK this cell or the clean one lacks the second, refined self-consistent run, so their difference is less sure. In the transmission's longer slab r²SCAN leaves a force of 0.12 eV/Å on a relaxed atom.", "r²SCAN": -0.024, "PBEsol": -0.033, "LAK": -0.022}, {"member": "Sc", "note": "The clean boundary has 0.914 fΩ m² in r²SCAN. In r²SCAN and PBEsol and LAK this cell or the clean one lacks the second, refined self-consistent run, so their difference is less sure. In the transmission's longer slab r²SCAN leaves a force of 0.14 eV/Å on a relaxed atom.", "r²SCAN": 0.005, "PBEsol": -0.008, "LAK": 0.023}, {"member": "Si", "note": "The clean boundary has 0.914 fΩ m² in r²SCAN. From its start at the searched site the grains slid by 0.5 Å, and neighbours' distances changed by up to 0.2 Å. So the boundary has changed its form, and the added resistance includes that. In r²SCAN and PBEsol and LAK this cell or the clean one lacks the second, refined self-consistent run, so their difference is less sure. In the transmission's longer slab r²SCAN leaves a force of 0.14 eV/Å on a relaxed atom.", "r²SCAN": 0.097, "PBEsol": 0.078, "LAK": 0.118}, {"member": "Sn", "note": "The clean boundary has 0.914 fΩ m² in r²SCAN. In r²SCAN and PBEsol and LAK this cell or the clean one lacks the second, refined self-consistent run, so their difference is less sure. In the transmission's longer slab r²SCAN leaves a force of 0.13 eV/Å on a relaxed atom.", "r²SCAN": 0.064, "PBEsol": 0.048, "LAK": 0.086}, {"member": "Ta", "note": "The clean boundary has 0.914 fΩ m² in r²SCAN. In r²SCAN and PBEsol and LAK this cell or the clean one lacks the second, refined self-consistent run, so their difference is less sure. In the transmission's longer slab r²SCAN leaves a force of 0.13 eV/Å on a relaxed atom.", "r²SCAN": -0.026, "PBEsol": -0.035, "LAK": -0.022}, {"member": "Ti", "note": "The clean boundary has 0.914 fΩ m² in r²SCAN. In r²SCAN the guest hardly binds to this boundary, if at all, so it wouldn't gather there. Its site lies 0.7 Å from the plane. In r²SCAN and PBEsol and LAK this cell or the clean one lacks the second, refined self-consistent run, so their difference is less sure. In the transmission's longer slab r²SCAN leaves a force of 0.14 eV/Å on a relaxed atom.", "r²SCAN": -0.026, "PBEsol": -0.031, "LAK": -0.023}, {"member": "W", "note": "The clean boundary has 0.914 fΩ m² in r²SCAN. In r²SCAN the guest hardly binds to this boundary, if at all, so it wouldn't gather there. Its site lies 3.8 Å from the plane, inside a grain. In r²SCAN and PBEsol and LAK this cell or the clean one lacks the second, refined self-consistent run, so their difference is less sure. In the transmission's longer slab r²SCAN leaves a force of 0.13 eV/Å on a relaxed atom.", "r²SCAN": 0.017, "PBEsol": 0.016, "LAK": 0.022}, {"member": "Zn", "note": "The clean boundary has 0.914 fΩ m² in r²SCAN. In r²SCAN and PBEsol and LAK this cell or the clean one lacks the second, refined self-consistent run, so their difference is less sure. In the transmission's longer slab r²SCAN leaves a force of 0.15 eV/Å on a relaxed atom.", "r²SCAN": -0.067, "PBEsol": -0.072, "LAK": -0.067}], "agreement": {"margin": 0.027, "PBEsol against r²SCAN": {"on_each_member's_sign": {"agree": 15, "disagree": 0, "too_close_to_tell": 8}, "on_each_pair's_order": {"agree": 204, "disagree": 0, "too_close_to_tell": 49}, "mean_difference": -0.016, "mean_absolute_difference_as_percent_of_the_mean_size": 16.2, "mean_absolute_difference_in_changes_between_members_as_percent_of_their_mean_size": 9.4}, "LAK against r²SCAN": {"on_each_member's_sign": {"agree": 14, "disagree": 0, "too_close_to_tell": 8}, "on_each_pair's_order": {"agree": 183, "disagree": 0, "too_close_to_tell": 48}, "mean_difference": 0.0164, "mean_absolute_difference_as_percent_of_the_mean_size": 16.5, "mean_absolute_difference_in_changes_between_members_as_percent_of_their_mean_size": 12.1}}}]}